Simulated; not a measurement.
{"formula": "CaNiAl3", "space_group": "Pnma", "property": "relaxed structure and formation energy", "method": {"name": "r²SCAN", "program": "dft", "known_error": "On alloys and other crystals with few anions or none in our tests, it missed measured formation enthalpies by 0.05 eV per atom and volumes by 1.5% on average. Its competing phases and elements may have used any of our builds. Put on one zero, their energies agreed within 0.13 meV per atom in nine of ten, but about one magnetic run in fifty ended in another state."}, "notes": ["A learned potential took the relaxation's first steps, and DFT finished it. No distortion of lower symmetry was looked for, except any that an order of spins or orbitals brings, so the crystal may be unstable against one.", "The hull is built from a list of measured and predicted phases of these elements, in the same method. Most of those were relaxed by a learned potential and then loosely by DFT, which in a few left the potential's cell as it was.", "In our tests the cohesive energies of 22 transition metals missed by 0.4 eV per atom on average, and a compound carries its elements' errors in proportion.", "The states at the Fermi level are averaged over about 0.1 eV.", "A label such as Al1 counts that element's sites, in the structure's order.", "The formation energy is relative to fcc Ca, ferromagnetic fcc Ni and fcc Al.", "Our list of phases has no other structure of this formula, so none was compared."], "values": {"formation_energy_eV_per_atom": -0.476, "energy_above_hull_meV_per_atom": 16, "cohesive_energy_eV_per_atom": 3.98, "band_gap_eV": 0.0, "states_at_fermi_level_per_eV_per_atom": 0.31, "unenhanced_sommerfeld_coefficient_mJ_per_K2_per_mol_of_atoms": 0.74, "density_g_per_cm3": 3.35, "volume_Å3_per_atom": 17.82, "magnetic_order": "none", "dimensions_of_bonding": 3, "is_polar": false, "nearest_neighbours_Å": {"Ni–Al": 2.35, "Ca–Ni": 3.05}, "neighbours": {"Ca": "2 Ni at 3.05 Å, 11 Al at 3.08 to 3.68 Å and 2 Ca at 3.59 Å", "Ni": "7 Al at 2.35 to 2.51 Å and 2 Ca at 3.05 Å", "Al1": "3 Ni (1 at 2.48 and 2 at 2.51 Å), 6 Al at 2.63 to 2.94 Å and 3 Ca (2 at 3.08 and 1 at 3.16 Å) [distorted cuboctahedron]", "Al2": "2 Ni at 2.49 Å, 6 Al at 2.63 to 2.93 Å and 4 Ca (2 at 3.15, 1 at 3.32 and 1 at 3.68 Å)", "Al3": "2 Ni at 2.35 and 2.40 Å (165° apart), 6 Al (2 at 2.85, 2 at 2.93 and 2 at 2.94 Å) and 4 Ca (2 at 3.26, 1 at 3.37 and 1 at 3.40 Å) [distorted cuboctahedron]"}, "lowest_mixture_of_other_formulas": [{"formula": "CaAl2", "space_group": "Fd-3m", "share_of_atoms": 0.45, "formation_energy_eV_per_atom": -0.363, "structure_is_from": "the Materials Project"}, {"formula": "Ni3Al4", "space_group": "Ia-3d", "share_of_atoms": 0.35, "formation_energy_eV_per_atom": -0.654, "structure_is_from": "the Materials Project"}, {"formula": "CaNiAl2", "space_group": "Cmcm", "share_of_atoms": 0.2, "formation_energy_eV_per_atom": -0.5, "structure_is_by_analogy": true}], "energy_above_that_mixture_meV_per_atom": 16}, "structure": {"cell": {"a": 8.16, "b": 4.028, "c": 10.846}, "sites": [["Ca", "4c", 0.1823, 0.25, 0.0047], ["Ni", "4c", 0.115, 0.25, 0.3587], ["Al", "4c", 0.0514, 0.25, 0.5823], ["Al", "4c", 0.3522, 0.25, 0.7266], ["Al", "4c", 0.3874, 0.25, 0.2741]], "relaxed_in": "r²SCAN", "before_relaxation": {"source": "a calculated one from the Alexandria database", "space_group": "Pnma", "cell": {"a": 8.197, "b": 4.061, "c": 10.891}, "sites": [["Ca", "4c", 0.1827, 0.25, 0.0054], ["Ni", "4c", 0.1136, 0.25, 0.358], ["Al", "4c", 0.0521, 0.25, 0.5824], ["Al", "4c", 0.3523, 0.25, 0.7254], ["Al", "4c", 0.3872, 0.25, 0.2763]]}}, "notes_on_the_results": {"notes": ["The relaxed crystal is itself among the listed phases, one from Alexandria.", "No lower state came from starting with parallel or opposed spins."]}, "run_times": {"relaxation_and_ground_state": ["The learned potential PET-OMat, first guess at the structure, which DFT may not use (20 atoms): 12 s on 4 vCPUs (AMD EPYC).", "r²SCAN single point, 2 runs (20 atoms): 14 s (108 k-points, light settings) and 24 s (36 k-points, spin-polarised) on 4 vCPUs (AMD EPYC).", "r²SCAN single point, 9 runs: from 11 s (20 atoms, 108 k-points, spin-polarised, light settings) to 27 s (40 atoms, 54 k-points, spin-polarised, light settings) on 16 vCPUs (AMD EPYC), summing to 2.7 min.", "r²SCAN relaxation (20 atoms, 120 k-points, 5 steps): 15 s on 16 vCPUs (AMD EPYC).", "r²SCAN single point with band energies (20 atoms, 120 k-points, bands at 120 k-points): 17 s on 16 vCPUs (AMD EPYC).", "Together these used 55 vCPU-minutes."]}}